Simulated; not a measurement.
{"formula": "Ca4BiSbS", "space_group": "I4mm", "property": "phonon spectrum", "method": {"name": "harmonic phonons by finite displacements in r²SCAN+rVV10", "program": "Our DFT code for the forces and phonopy 4.13 for the interpolation, with our own scripts for the force constants and sums", "known_error": "In our tests of r²SCAN, 11 of 136 crystals with a measured structure had an imaginary mode, and in 7 crystals whose lowest mode was at 20i to 73i cm⁻¹, VASP's lay within 9 cm⁻¹ of it."}, "notes": ["The force constants are from frozen waves at 4 distinct wavevectors, on a superlattice that is at least 10 Å across.", "The LO–TO splitting is from Born charges and ε∞ found by perturbation theory in our DFT code with r²SCAN.", "The optical frequencies at Γ are without the shift of the longitudinal modes.", "The zone's boundary is listed only where a wave doubles the cell.", "The dispersion's lines are in the reciprocal axes of the conventional cell, and run from Γ up to the wave that doubles the primitive cell. A point with * is interpolated, which is least sure for the lowest branches, and can make a real mode imaginary. At ζ = 0 the longitudinal modes have their shift for that direction.", "A negative frequency is an imaginary one.", "Wavevectors q are in the reciprocal axes of the conventional cell.", "The vibrations are calculated without spin–orbit coupling, which can shift them with such heavy atoms.", "The remaining notes are on the crystal's structure and ground state.", "Without spin–orbit coupling, the gap in r²SCAN+rVV10 of a compound of Pb, Bi or Po can be far wider than the real one, as it is in PbTe and Bi₂Te₃.", "With spin–orbit coupling a gap in r²SCAN+rVV10 is usually too narrow, so it needn't be nearer the real one than the gap without."], "caution": "Some of these results are doubtful; see the notes after them.", "structure": {"cell": {"a": 5.139, "c": 16.438}, "sites": [["Ca", "2a", 0, 0, 0], ["Ca", "2a", 0, 0, 0.3494], ["Ca", "4b", 0, 0.5, 0.1721], ["Bi", "2a", 0, 0, 0.8096], ["Sb", "2a", 0, 0, 0.539], ["S", "2a", 0, 0, 0.1741]], "relaxed_in": "r²SCAN+rVV10", "starting_structure": "a calculated one from the Open Quantum Materials Database"}, "values": {"has_imaginary_modes": true, "most_imaginary_frequency_cm-1": -53, "most_imaginary_at": "q = (1/2, 1/2, 0)", "highest_frequency_cm-1": 441, "optical_frequencies_at_gamma_cm-1": [31, 31, 53, 53, 78, 78, 99, 101, 107, 107, 138, 145, 145, 174, 199, 218, 429, 429], "highest_longitudinal_frequency_at_gamma_cm-1": 441, "frequencies_at_zone_boundary_cm-1": {"q = (1/2, 1/2, 0)": [-53, -32, -24, 30, 52, 66, 68, 69, 87, 92, 93, 117, 122, 146, 188, 199, 218, 296, 344, 345, 363], "q = (0, 0, 1)": [28, 28, 37, 37, 56, 56, 68, 68, 73, 93, 99, 108, 108, 119, 146, 146, 190, 224, 235, 430, 430], "q = (1/2, 0, 1/2)": [33, 45, 48, 51, 58, 69, 71, 74, 87, 91, 102, 120, 137, 144, 153, 162, 206, 222, 332, 351, 430]}, "dispersion_cm-1": {"(ζ, 0, 0)": {"ζ = 0": [0, 0, 0, 31, 53, 53, 73, 78, 82, 99, 101, 107, 122, 138, 145, 172, 174, 199, 218, 429, 441], "ζ = 1/4*": [28, 35, 42, 43, 54, 55, 71, 76, 82, 97, 109, 112, 141, 141, 152, 167, 193, 219, 231, 417, 430], "ζ = 1/2*": [29, 44, 49, 54, 58, 67, 69, 77, 87, 93, 102, 121, 137, 144, 149, 165, 205, 222, 332, 351, 430], "ζ = 3/4*": [20, 40, 46, 50, 57, 62, 65, 73, 85, 94, 105, 113, 128, 137, 143, 173, 215, 222, 227, 413, 430], "ζ = 1": [28, 28, 37, 37, 56, 56, 68, 68, 73, 93, 99, 108, 108, 119, 146, 146, 190, 224, 235, 430, 430]}, "(ζ, ζ, 0)": {"ζ = 0": [0, 0, 0, 31, 53, 53, 73, 78, 82, 99, 101, 107, 122, 138, 145, 172, 174, 199, 218, 429, 441], "ζ = 1/8*": [25, 30, 36, 40, 52, 56, 68, 74, 86, 99, 103, 111, 138, 141, 161, 169, 178, 206, 219, 422, 437], "ζ = 1/4*": [20, 36, 39, 50, 55, 61, 64, 76, 84, 91, 98, 122, 135, 158, 170, 192, 207, 219, 241, 401, 422], "ζ = 3/8*": [-38, -30, 26, 52, 53, 63, 65, 68, 85, 91, 96, 123, 126, 149, 184, 198, 218, 262, 299, 370, 396], "ζ = 1/2": [-53, -32, -24, 30, 52, 66, 68, 69, 87, 92, 93, 117, 122, 146, 188, 199, 218, 296, 344, 345, 363]}, "(0, 0, ζ)": {"ζ = 0": [0, 0, 0, 31, 31, 53, 53, 78, 78, 99, 101, 107, 107, 145, 145, 152, 189, 200, 246, 429, 429], "ζ = 1/4*": [11, 11, 25, 32, 32, 53, 53, 77, 77, 99, 99, 107, 107, 145, 145, 148, 189, 204, 245, 429, 429], "ζ = 1/2*": [21, 21, 34, 34, 48, 53, 53, 75, 75, 95, 99, 107, 107, 138, 145, 145, 189, 211, 242, 429, 429], "ζ = 3/4*": [26, 26, 36, 36, 54, 54, 66, 71, 71, 92, 99, 107, 107, 126, 146, 146, 189, 220, 238, 430, 430], "ζ = 1": [28, 28, 37, 37, 56, 56, 68, 68, 73, 93, 99, 108, 108, 119, 146, 146, 190, 224, 235, 430, 430]}}, "density_of_states": {"bin_width_cm-1": 25, "percent_of_modes": [2, 11, 20, 13, 8, 8, 7, 4, 8, 2, 1, 1, 1, 1, 2, 2, 3, 3], "percent_imaginary": 3.2}, "mean_frequency_cm-1": null, "zero_point_energy_meV_per_atom": null, "vibrational_entropy_J_per_K_mol_atoms": null, "isochoric_heat_capacity_J_per_K_mol_atoms": null}, "ground_state": {"method": "r²SCAN+rVV10", "program": "our DFT code", "energy_above_hull_meV_per_atom": 81, "magnetic_order": "none"}, "notes_on_the_results": {"notes": ["There are imaginary modes at 1 of the 4 wavevectors that were calculated. The lowest calculated mode is 53i cm⁻¹ at q = (1/2, 1/2, 0). It has 86% of its kinetic energy on Ca, and moves the atoms mostly perpendicular to c. Ca moves furthest. So the crystal would distort at 0 K, unless zero-point motion prevents it. Heat can make such a structure stable, which harmonic phonons can't show.", "The sums over the modes don't count as values, since they need every mode to be real. With every imaginary mode, which is 3.2% of all, taken as a real one of the same size, the sums over the zone give a mean frequency of 140 cm⁻¹, a zero-point energy of 26.0 meV per atom, and at 298 K an entropy of 42.7 and a heat capacity of 23.6 J/(K·mol of atoms)."]}, "run_times": {"this_property": ["Our DFT code, r²SCAN+rVV10 single point (7 atoms, 144 k-points): 13 s on 4 vCPUs (AMD EPYC).", "Our DFT code, r²SCAN+rVV10 single point, 39 runs: from 6 s (7 atoms, 144 k-points) to 26 s (14 atoms, 72 k-points) on 16 vCPUs (AMD EPYC), summing to 9.6 min.", "Our DFT code, r²SCAN DFPT permittivity and Born charges with their ground state (7 atoms, 100 k-points, 8×8×8 k-mesh for the density and further k-points of its own for the field's response): 46 s on 16 vCPUs (AMD EPYC).", "phonopy, phonon spectrum and thermal properties from given force constants (7 atoms): 3 s on 4 vCPUs (AMD EPYC).", "phonopy, phonon density of states from given force constants (7 atoms): 2 s on 4 vCPUs (AMD EPYC).", "phonopy, phonon dispersion from given force constants (7 atoms): 1 s on 4 vCPUs (AMD EPYC).", "Together these used 2.8 vCPU-hours."]}}